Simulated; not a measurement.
{"formula": "Ni2Zn3Si", "space_group": "Fd-3m", "property": "pair of antisites", "of": {"defect": "Si and Zn on each other's sites", "charge": 0}, "method": {"name": "r²SCAN supercell, relaxed in a fixed cell", "program": "dft", "known_error": "It wasn't checked against measurement; in our tests larger cells changed it by up to 0.52 eV, and may change it by more where the two atoms aren't neighbours or leave their sites."}, "notes": ["Two nearby atoms of unlike elements, from among Ni, Si and Zn, were exchanged in a supercell of 96 atoms that repeats every 10.6 Å, and all atoms were relaxed in the fixed cell."], "structure": {"origin_choice": 2, "cell": {"a": 10.591}, "sites": [["Ni", "32e", 0.2113, 0.2113, 0.2113], ["Zn", "48f", 0.4377, 0.125, 0.125], ["Si", "16c", 0, 0, 0]], "relaxed_in": "r²SCAN", "starting_structure": "a calculated one from the Materials Project"}, "values": {"energy_to_exchange_two_nearby_atoms_eV": 1.09}, "ground_state": {"method": "r²SCAN", "program": "dft", "energy_above_hull_meV_per_atom": 0, "magnetic_order": "none"}, "notes_on_the_results": {"notes": ["The cheapest pair is Si–Zn (2.73 Å), whose exchange takes 1.09 eV.", "The mean distance to the atoms that were nearest to each site goes from 2.31 to 2.39 Å with Zn on Si's site (6 Ni) and from 2.64 to 2.50 Å with Si on Zn's site (4 Ni, 1 Zn and 1 Si, which end at 2.35 to 2.64 Å).", "A learned potential (PET-OMat) gave DFT its first guesses, and found no other low minimum by pushing the atoms around this pair, leaving aside any in which it goes back. Also relaxed: Ni–Zn (2.46 Å), 0.11 eV higher; Ni–Zn (2.72 Å), 0.28 eV higher. Part of that comparison is only on the relaxation's coarser k-points. A further pair was relaxed only with that potential, which puts Ni–Si (2.31 Å) higher, though it can misrank them."]}, "run_times": {"this_property": ["The learned potential PET-OMat, relaxations of a supercell with an antisite pair (96 atoms, 4 defect positions): 30 s on 16 vCPUs (AMD EPYC).", "r²SCAN relaxation in a fixed cell, 4 runs (96 atoms, 3×3×3 k-mesh): from 2.8 min to 4.8 min (both of those: 4 steps) on 16 vCPUs (Intel Xeon), summing to 14 min.", "r²SCAN single point, 9 runs: from 15 s (24 atoms, 8×8×8 k-mesh) to 11 min (96 atoms, 3×3×3 k-mesh, spin-polarised) on 16 vCPUs (Intel Xeon), summing to 61 min.", "r²SCAN single point (24 atoms, 108 k-points): 20 s on 4 vCPUs (Intel Xeon).", "Together these used 20 vCPU-hours.", "Its runs, timed or not, include those on the perfect crystal."]}}